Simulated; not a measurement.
{"formula": "Na2LiPuBr6", "space_group": "R3", "property": "magnetic ground state among collinear orders", "method": {"name": "r²SCAN+rVV10", "program": "dft", "known_error": "On compounds of Ce, Yb and the actinides in our tests, it told rightly whether a magnet has a net moment or is an antiferromagnet in 29 of 41, and gave moments to 30 of 43 that have no magnetic order."}, "notes": ["The moments are spins alone, and a site's is that within a sphere whose radius is about 0.4 of its atom's shortest bond.", "The values with spin–orbit coupling rest on a further run, with no atom moved and the spins started along c. All the others leave it out. A small change in an actinide's spin doesn't show that the coupling matters little.", "A partly filled 5f shell has several states in r²SCAN, and a calculation can end in one that is up to 0.1 eV per atom above the lowest, with another gap and another ranking of the magnetic orders.", "The moments on plutonium are the spins alone, without the orbital moment, which opposes the spin and is usually as large or larger. The real moments on plutonium, and their order, may be quite different, or they may vanish. With five 5f electrons plutonium's real moment is about 1 μB at most, and with six it is zero, so a larger spin here doesn't mean a larger real moment.", "r²SCAN puts the filled 5f levels of plutonium too high and the empty ones too low, so the real gap may be much wider than r²SCAN's, as it was by 1.5 to 2 eV in our tests of three dioxides.", "With spin–orbit coupling a gap in r²SCAN+rVV10 is usually too narrow, so it needn't be nearer the real one than the gap without."], "caution": "Some of these results are doubtful; see the notes after them.", "structure": {"cell": {"a": 7.199, "c": 19.521}, "sites": [["Na", "3a", 0, 0, 0], ["Na", "3a", 0, 0, 0.4967], ["Li", "3a", 0, 0, 0.1978], ["Pu", "3a", 0, 0, 0.6917], ["Br", "9b", 0.0302, 0.6897, 0.2664], ["Br", "9b", 0.0398, 0.3521, 0.7706]], "relaxed_in": "r²SCAN+rVV10", "starting_structure": "a calculated one from the Alexandria database"}, "values": {"magnetic_order": "ferromagnetic", "kind_of_order_is_decided_in_this_method": false, "net_moment_μB_per_formula_unit": 5.0, "magnetisation_T": 0.2, "site_moments_μB": {"Pu": 4.79}, "with_spin_orbit": {"sizes_of_spin_moments_μB": {"Pu": 4.63}, "net_spin_moment_μB_per_formula_unit": 4.86}, "without_it_on_the_same_k_points": {"sizes_of_spin_moments_μB": {"Pu": 4.79}, "net_spin_moment_μB_per_formula_unit": 5.0}, "list_of_orders_from_another_structure_or_filling": [{"order": "spins opposed in 2/3 of the Pu–Pu pairs at 7.15 Å and 1/3 at 7.79 Å", "energy_meV_per_magnetic_atom": -28}, {"order": "spins opposed in 2/3 of the Pu–Pu pairs at 7.15 Å and half at 7.79 Å", "energy_meV_per_magnetic_atom": -25}, {"order": "spins opposed in 2/3 of the Pu–Pu pairs at 7.15 Å and 2/3 at 7.79 Å", "energy_meV_per_magnetic_atom": -24}, {"order": "parallel spins", "energy_meV_per_magnetic_atom": 0}]}, "ground_state": {"method": "r²SCAN+rVV10", "program": "dft", "energy_above_hull_meV_per_atom": 32}, "notes_on_the_results": {"notes": ["By their coarse meshes of k-points, the list's energies can be several meV off.", "The magnetic order is undecided, since the lowest states are too close to rank with confidence. One of them has opposed spins and no net moment, and the values are for another.", "This is the lowest state found from five collinear starts. The list's distances and energies, per Pu, are from rougher runs with fewer k-points, on the structure to which parallel spins first relaxed. With the two compared states relaxed and with the full k-points, the best other state lies 0.1 meV per Pu higher. The list leaves out further states, from +0.3 up.", "Parallel spins gain 37 meV per Pu by a distortion that changes the crystal's symmetry, to which an opposed order led, and the comparison allows for that. Much of that gain may come from another filling of the f orbitals, and not from the atoms' moves.", "A distortion to a lower symmetry strains the crystal by up to 0.2% and shifts atoms by up to 0.01 Å, which is averaged out in the structure that is given. Before that averaging, Pu has 6 Br at 2.85 to 2.91 Å.", "The list is from before parallel spins gained 37 meV per Pu, so its differences hold much of that gain, and aren't couplings of the spins."]}}